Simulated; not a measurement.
{"series": "Zn through openings in monolayer 1T-SnS₂", "what_changes": "the opening", "about": "These values are gathered from the members' own records, and the series may have further members that aren't given here. A pair of members is compared in the methods that have both. The methods disagree on it if two put it in opposite orders, each by more than any stated margin, and it's otherwise too close to tell if one is within that margin. Signs are counted likewise. A percentage is null where the mean size is within the margin. Agreement between methods doesn't show that they're right.", "quantities": [{"quantity": "the barrier for one neutral atom to pass through, from where it lands on the upper face (0 where it falls into the opening; a low one can hide a deep trap, as it leaves out the energy to get away), in eV", "methods_and_checks": ["Plane-wave PAW DFT in our DFT code, on a neutral, free-standing sheet. r²SCAN+rVV10 (in TaS₂ and NbS₂, rev-vdW-DF2) relaxed the minima and paths, which the learned potential PET-MAD-S 1.6 proposed, and the other functionals are single points at its structures. The barriers are unchecked, as we found no measured one for a metal's passage through a known opening. Against related measurements, mostly on supported sheets or bulk crystals, r²SCAN+rVV10 missed two of our marks. Taking a top under the free atom's energy plus 0.3 eV as passable, it gave 4 of 5 reported outcomes (3 of them inferred with DFT's help), but not the only one that was blocked, Au at bilayer silica. For K on graphene it gave a binding 46% (0.46 eV) stronger, and a height just over 7% lower, than those on graphite, against marks of 25% and 7%. It met our marks on 6 bond lengths in graphene's holes (1.2% off on average; 4 are EXAFS fits of N-doped carbon powders) and on adatoms' sites and magnetism (5 of 6 right, but not Co's site). The search can miss a lower path or minimum. A second one, with other random starts and twice the effort, moved 5 of 58 random cases' barriers by over 0.1 eV: one down by 0.4 eV (53%), and four up by 8 to 14%. Another learned potential led DFT to a barrier over 0.1 eV lower in 2 of 27 (by 4 to 5%), and to such a deeper minimum in 1 of 28 (by 7% of its binding). Cells about twice as large moved 10 barriers by 0.05 eV on average (1.5% of their mean, but 45% of the smallest), and their binding energies by up to 7%, though the cases that depend most on the k-mesh weren't among them. In 4 cases VASP, on the same structures, differed by up to 0.02 eV in the barrier (at most 8%) and up to 0.13 eV in the binding energy (29% of that one)."], "members": [{"member": "no defect", "note": "The finer k-mesh moved r²SCAN+rVV10's barrier from 3.15 to 3.59 eV, so it probably depends on the cell's size too.", "r²SCAN+rVV10": 3.59, "HSE06+rVV10": 3.67, "rev-vdW-DF2": 3.2, "RPBE": 3.25}, {"member": "one S vacancy in the upper face", "note": "From below the atom can stop at a height of -2.3 Å, but a way that never rises more than 0.1 eV above that leads on to a minimum that is 0.73 eV lower, in r²SCAN+rVV10 on the coarser k-mesh. So that minimum is taken as the landing. The finer k-mesh moved r²SCAN+rVV10's barrier from 0.40 to 0.32 eV, so it probably depends on the cell's size too.", "r²SCAN+rVV10": 0.32, "HSE06+rVV10": 0.3, "rev-vdW-DF2": 0.55, "RPBE": 0.55}, {"member": "two S vacancies, one in each face and as close as they can be", "r²SCAN+rVV10": 0.54, "HSE06+rVV10": 0.51, "rev-vdW-DF2": 0.69, "RPBE": 0.71}], "agreement": {"margin": 0.1, "all methods": {"on_each_member's_sign": {"agree": 3, "disagree": 0}, "on_each_pair's_order": {"agree": 3, "disagree": 0}}, "HSE06+rVV10 against r²SCAN+rVV10": {"on_each_member's_sign": {"agree": 3, "disagree": 0}, "on_each_pair's_order": {"agree": 3, "disagree": 0}, "mean_difference": 0.01, "mean_absolute_difference_as_percent_of_the_mean_size": 2.9, "mean_absolute_difference_in_changes_between_members_as_percent_of_their_mean_size": 3.4}, "rev-vdW-DF2 against r²SCAN+rVV10": {"on_each_member's_sign": {"agree": 3, "disagree": 0}, "on_each_pair's_order": {"agree": 3, "disagree": 0}, "mean_difference": -0.00333, "mean_absolute_difference_as_percent_of_the_mean_size": 17.3, "mean_absolute_difference_in_changes_between_members_as_percent_of_their_mean_size": 19.0}, "RPBE against r²SCAN+rVV10": {"on_each_member's_sign": {"agree": 3, "disagree": 0}, "on_each_pair's_order": {"agree": 3, "disagree": 0}, "mean_difference": 0.02, "mean_absolute_difference_as_percent_of_the_mean_size": 16.6, "mean_absolute_difference_in_changes_between_members_as_percent_of_their_mean_size": 17.4}}}, {"quantity": "the atom's binding energy in the deepest minimum that was found at the opening with the sheet's atoms in their places, from the free atom (positive where it binds), in eV", "methods_and_checks": ["Plane-wave PAW DFT in our DFT code, on a neutral, free-standing sheet. r²SCAN+rVV10 (in TaS₂ and NbS₂, rev-vdW-DF2) relaxed the minima and paths, which the learned potential PET-MAD-S 1.6 proposed, and the other functionals are single points at its structures. The barriers are unchecked, as we found no measured one for a metal's passage through a known opening. Against related measurements, mostly on supported sheets or bulk crystals, r²SCAN+rVV10 missed two of our marks. Taking a top under the free atom's energy plus 0.3 eV as passable, it gave 4 of 5 reported outcomes (3 of them inferred with DFT's help), but not the only one that was blocked, Au at bilayer silica. For K on graphene it gave a binding 46% (0.46 eV) stronger, and a height just over 7% lower, than those on graphite, against marks of 25% and 7%. It met our marks on 6 bond lengths in graphene's holes (1.2% off on average; 4 are EXAFS fits of N-doped carbon powders) and on adatoms' sites and magnetism (5 of 6 right, but not Co's site). The search can miss a lower path or minimum. A second one, with other random starts and twice the effort, moved 5 of 58 random cases' barriers by over 0.1 eV: one down by 0.4 eV (53%), and four up by 8 to 14%. Another learned potential led DFT to a barrier over 0.1 eV lower in 2 of 27 (by 4 to 5%), and to such a deeper minimum in 1 of 28 (by 7% of its binding). Cells about twice as large moved 10 barriers by 0.05 eV on average (1.5% of their mean, but 45% of the smallest), and their binding energies by up to 7%, though the cases that depend most on the k-mesh weren't among them. In 4 cases VASP, on the same structures, differed by up to 0.02 eV in the barrier (at most 8%) and up to 0.13 eV in the binding energy (29% of that one)."], "members": [{"member": "no defect", "note": "The finer k-mesh moved r²SCAN+rVV10's barrier from 3.15 to 3.59 eV, so it probably depends on the cell's size too.", "r²SCAN+rVV10": 1.18, "HSE06+rVV10": 1.01, "rev-vdW-DF2": 0.87, "RPBE": 0.36}, {"member": "one S vacancy in the upper face", "note": "In r²SCAN+rVV10 a minimum with an atom of the sheet out of its place lies 0.08 eV deeper. The finer k-mesh moved r²SCAN+rVV10's barrier from 0.40 to 0.32 eV, so it probably depends on the cell's size too.", "r²SCAN+rVV10": 2.1, "HSE06+rVV10": 2.01, "rev-vdW-DF2": 1.69, "RPBE": 1.22}, {"member": "two S vacancies, one in each face and as close as they can be", "r²SCAN+rVV10": 1.1, "HSE06+rVV10": 1.01, "rev-vdW-DF2": 0.57, "RPBE": 0.12}], "agreement": {"margin": 0.1, "all methods": {"on_each_member's_sign": {"agree": 3, "disagree": 0}, "on_each_pair's_order": {"agree": 2, "disagree": 0, "too_close_to_tell": 1}}, "HSE06+rVV10 against r²SCAN+rVV10": {"on_each_member's_sign": {"agree": 3, "disagree": 0}, "on_each_pair's_order": {"agree": 2, "disagree": 0, "too_close_to_tell": 1}, "mean_difference": -0.117, "mean_absolute_difference_as_percent_of_the_mean_size": 8.0, "mean_absolute_difference_in_changes_between_members_as_percent_of_their_mean_size": 8.0}, "rev-vdW-DF2 against r²SCAN+rVV10": {"on_each_member's_sign": {"agree": 3, "disagree": 0}, "on_each_pair's_order": {"agree": 2, "disagree": 0, "too_close_to_tell": 1}, "mean_difference": -0.417, "mean_absolute_difference_as_percent_of_the_mean_size": 28.5, "mean_absolute_difference_in_changes_between_members_as_percent_of_their_mean_size": 22.0}, "RPBE against r²SCAN+rVV10": {"on_each_member's_sign": {"agree": 3, "disagree": 0}, "on_each_pair's_order": {"agree": 2, "disagree": 0, "too_close_to_tell": 1}, "mean_difference": -0.893, "mean_absolute_difference_as_percent_of_the_mean_size": 61.2, "mean_absolute_difference_in_changes_between_members_as_percent_of_their_mean_size": 16.0}}}]}